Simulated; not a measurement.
{"title": "HF breaking the Si–O back bond of (*O)₂SiF₂, with H₂O as the proton's relay, on amorphous SiO₂ with 4.1 OH per nm² (after 1 HF), at site 3", "sort": "cleavage of a back bond", "process": "chemical etching, by neutral molecules or atoms in a vacuum, with no ions, light or solvent", "equation": "(*O)₂SiF₂ + HF(g) + H₂O(g) → (*O)SiF₃ + *OH + H₂O(g)", "notation": "A star marks an atom that is bound to the rest of the solid, a dot a dangling bond, and (g) one molecule or atom in the gas.", "surface": "amorphous SiO₂ with 4.1 OH per nm². On the reacting Si atom, F took the place of OH. The surface had already been through (*O)₃SiF + HF(g) → (*O)₂SiF₂ + *OH. Each earlier step gave the lowest such product that a search found, whatever its barrier. The values are those of this slab's site 3 alone, and a glass's other sites can differ widely, even with the same formula.", "molecules": ["HF, hydrogen fluoride", "H₂O, water"], "series": [{"series": "A molecule breaks one of a surface atom's bonds (the etchant: HF; the surface: amorphous SiO₂ with 4.1 OH per nm²; the site: 3; the bond: to *O (a back bond); the atom's end groups: F₂; the atom's bonds to the solid: 2; the earlier steps: 1 × HF)", "what_changes": "the proton's relay", "here": "H₂O"}, {"series": "A molecule breaks one of a surface atom's bonds (the etchant: HF; the proton's relay: H₂O; the atom's end groups: F₂; the atom's bonds to the solid: 2; the earlier steps: 1 × HF; the kind of bond: one to the solid)", "what_changes": "the surface and its site, and where an atom has unlike bonds the one that breaks", "here": "amorphous SiO₂ with 4.1 OH per nm²; site 3; (*O)₂SiF₂; bond to *O (a back bond)"}, {"series": "A molecule breaks one of a surface atom's bonds (the etchant: HF; the proton's relay: H₂O; the surface: amorphous SiO₂ with 4.1 OH per nm²; the site: 3; the atom's end groups at first: F; the kind of bond: one to the solid; the earlier steps' gas: HF)", "what_changes": "the number of earlier steps on that atom", "here": "1, (*O)₂SiF₂, bond to *O (a back bond)"}], "method": {"slab": "The slab was cut from a glass that the learned potential PET-MAD-S 1.6 quenched from the melt, and that r²SCAN+rVV10 relaxed to zero stress. Its lower part is held, and the cut bonds there are capped with H or OH. That potential chose which silanols to condense, and annealed the top, and r²SCAN+rVV10 then chose among several forms. For this record DFT relaxed all but the 34 held atoms of the slab's 102 (Si₂₉H₁₂O₅₉F₂), in a periodic cell of 12.05 by 12.04 Å at 91° (1.45 nm²) that is 27.5 Å high.", "dft": "Plane-wave PAW DFT, with a cutoff of 570 eV (around which the plane waves fade out), the Γ point alone, Gaussian smearing of 0.01 eV and a dipole correction. Each gas is one molecule in a box, at the same cutoff. Structures were converged on r²SCAN+rVV10's own forces, to 0.03 eV/Å unless a doubt says otherwise, by our optimiser, in which a learned potential only chooses the next point. Each energy is then a single point with a search for lower electronic states, magnetic ones included. The values in HSE06-D3(BJ), rev-vdW-DF2, RPBE and ωB97M-V are such single points on r²SCAN+rVV10's structures, and not those methods' own minima or saddles. RPBE has no dispersion term, so can put a state that dispersion binds, as it does a large adsorbed molecule, far too high.", "search": "Paths were searched with the potential PET-MAD (PET-MAD-S 1.6, learned from r²SCAN without spin), with D3(BJ) added. From 2 choices of reacting atoms it relaxed 179 poses with the bonds half made, tried to climb from 26 of them to saddles, and drove the bonds from 16 other starts, and found 37 paths, repeats included. 9 of the lowest paths were then tried in DFT. The record gives one that runs downhill from the gas if there is one, and otherwise the lowest, preferring those without side reactions. Each saddle has a negative curvature in DFT, and was followed down on both sides. A lower path, or another reaction altogether, may exist. Any barrier between the gas and the path's start wasn't searched for in DFT. Beside those counts, a second search from 40 new starts, with another learned potential, offered DFT two further paths. The lowest product was also sought by a second search, from new starts. Adsorbed forms were then sought again, by 236 relaxations on PET-MAD, this time also keeping those in which a proton passes to a base. DFT relaxed none of the new forms.", "clusters": "A value “on a cluster” is the slab's in ωB97M-V, plus the named method's less ωB97M-V's on H7F3O3Si2, which is cut from each structure around the reacting atoms, with H on its 4 cut bonds. A gas is its own cluster. Those runs are the DFT code's, all-electron and scalar-relativistic, with the functionals in x2c-TZVPPall with added diffuse functions, and with no counterpoise correction. CCSD(T) is on restricted Hartree–Fock orbitals, with a frozen core and frozen natural orbitals, in x2c-TZVPPall, and MP2 adds the step to x2c-QZVPPall with diffuse functions, without extrapolating. Whatever the cluster leaves out, such as most of a molecule's binding by dispersion, stays the hybrid's. As a test of the cut, the change from r²SCAN+rVV10 to ωB97M-V in the barrier differs by 0.02 eV between cluster and slab, or 3% of that value.", "zero_point_terms": "They are harmonic, from the vibrations of 11 atoms at and around the reacting bonds, with all the others held.", "warnings": "The optimiser's points go through the program's interface for dynamics, which can warn of a trajectory's energy whenever the search jumps to an unrelated structure. A real change of electronic state at a given structure shows against its single point, and is then listed as a doubt."}, "known_errors": ["Where 17 saddles from the same search were set against experiments, mostly for small molecules on silicon and metals, r²SCAN+rVV10's energy from the gas was off by 0.38 eV on average (70% of their mean size), and too low in 16. Against seven measured activation energies of eliminations from silanes, halodisilanes and germanes in the gas, r²SCAN+rVV10 with zero-point terms was off by 0.18 eV on average (8%), and missed our mark on the changes between like reactions (0.28 eV off, or about 100% of their mean size). On those molecules ωB97M-V (7%) and CCSD(T) (5%) met our marks. The highest step of one atom's removal didn't predict the measured activation energies of eight whole etches of Si and SiO₂, and missed our mark. Three of those, all by halogens or their atoms, had a stage for which no path to a stable product was found, and the other five were off by 0.8 eV on average (about 80%).", "In a random 44 steps with a whole barrier, a harder search from another seed moved that by a mean 0.04 eV (3%), and lowered no highest saddle by over 0.05 eV, but in two it found only a barrier 0.3 or 0.5 eV (5 or 48%) higher. Of eight with a partial or stray path, it lowered one by 1.05 eV (75% of those barriers' mean). Of 11 with no barrier, it gave a saddle in one. ", "Energies are electronic ones, extrapolated to no smearing, with no zero-point, thermal or entropy terms and no spin–orbit coupling. They hold for this slab and coverage, and the slab's size wasn't varied for this case.", "A lower adsorbed form may still lie nearby. ", "A surface that earlier steps prepared may not be in its lowest form. "], "doubts": ["This is one patch of 1.5 nm² of one glass, whose sites differ from each other and from other patches'. It has strained small rings, and hollows about 5 Å deep."], "reacting_bonds": {"mechanism_searched": "The reacting Si atom gains F, and the O atom from which it parts gains H. The proton goes by way of H₂O, which takes it and gives up one of its own.", "site_and_mechanism": "by a relay", "bonds_to_form": ["Si79–F103", "O105–H104", "O70–H106"], "bonds_to_break": ["F103–H104", "O105–H106", "Si79–O70"]}, "outcome": "Three saddles were found on the path.", "values": [{"quantity": "barrier", "definition": "The energy of saddle 2 less that of the adsorbed complex. It's the path's largest rise from a minimum to a later saddle. The path itself starts 0.29 eV above the latter, and no barrier between those two was calculated.", "eV": {"r²SCAN+rVV10": 0.77, "CCSD(T) on a cluster": 0.98, "HSE06-D3(BJ)": 0.89, "rev-vdW-DF2": 0.84, "RPBE": 1.09, "ωB97M-V": 0.87}, "agreement": "The slab's 4 methods with dispersion span 0.12 eV, or 16% of r²SCAN+rVV10's value.", "zero_point_term_to_add_eV": {"r²SCAN+rVV10": -0.04}}, {"quantity": "saddle's energy from the gas", "definition": "The energy of saddle 2 less that of the reactants apart. It's negative where the saddle lies below the gas's level.", "eV": {"r²SCAN+rVV10": -0.64, "CCSD(T) on a cluster": -0.23, "HSE06-D3(BJ)": -0.41, "rev-vdW-DF2": -0.45, "RPBE": 0.37, "ωB97M-V": -0.38}, "agreement": "The slab's 4 methods with dispersion agree on the sign, and span 0.26 eV, or 41% of r²SCAN+rVV10's value. RPBE, without dispersion, has the opposite sign to r²SCAN+rVV10.", "zero_point_term_to_add_eV": {"r²SCAN+rVV10": 0.15}}, {"quantity": "reverse barrier", "definition": "The energy of saddle 2 less that of the path's end. It's the largest such rise on the way back from the path's end.", "eV": {"r²SCAN+rVV10": 0.78, "CCSD(T) on a cluster": 1.03, "HSE06-D3(BJ)": 0.88, "rev-vdW-DF2": 0.83, "RPBE": 1.27, "ωB97M-V": 0.93}, "agreement": "The slab's 4 methods with dispersion span 0.15 eV, or 19% of r²SCAN+rVV10's value.", "zero_point_term_to_add_eV": {"r²SCAN+rVV10": -0.06}}, {"quantity": "adsorption energy", "definition": "The energy of the adsorbed complex less that of the reactants apart. It's negative where the gas binds, before it reacts. Only places near the reacting sites were searched.", "eV": {"r²SCAN+rVV10": -1.41, "CCSD(T) on a cluster": -1.21, "HSE06-D3(BJ)": -1.3, "rev-vdW-DF2": -1.29, "RPBE": -0.72, "ωB97M-V": -1.25}, "agreement": "The slab's 4 methods with dispersion agree on the sign, and span 0.16 eV, or 11% of r²SCAN+rVV10's value. RPBE, without dispersion, has the same sign as r²SCAN+rVV10.", "zero_point_term_to_add_eV": {"r²SCAN+rVV10": 0.19}}, {"quantity": "reaction energy", "definition": "The energy of the products apart less that of the reactants apart. It's negative where the step releases energy. The surface after was relaxed from this path's end, and may not be in its lowest form.", "eV": {"r²SCAN+rVV10": -0.64, "CCSD(T) on a cluster": -0.55, "HSE06-D3(BJ)": -0.6, "rev-vdW-DF2": -0.62, "RPBE": -0.68, "ωB97M-V": -0.58}, "agreement": "The slab's 4 methods with dispersion agree on the sign, and span 0.06 eV, or 9% of r²SCAN+rVV10's value. RPBE, without dispersion, has the same sign as r²SCAN+rVV10.", "zero_point_term_to_add_eV": {"r²SCAN+rVV10": 0.1}}, {"quantity": "reaction energy before anything leaves", "definition": "The energy of the path's end less that of the reactants apart.", "eV": {"r²SCAN+rVV10": -1.42, "CCSD(T) on a cluster": -1.27, "HSE06-D3(BJ)": -1.28, "rev-vdW-DF2": -1.29, "RPBE": -0.9, "ωB97M-V": -1.31}, "agreement": "The slab's 4 methods with dispersion agree on the sign, and span 0.14 eV, or 10% of r²SCAN+rVV10's value. RPBE, without dispersion, has the same sign as r²SCAN+rVV10.", "zero_point_term_to_add_eV": {"r²SCAN+rVV10": 0.2}}, {"quantity": "desorption energy of what leaves", "definition": "The energy of the products apart less that of the path's end. It includes the surface's relaxation afterwards, and no barrier to it was searched for.", "eV": {"r²SCAN+rVV10": 0.78, "CCSD(T) on a cluster": 0.71, "HSE06-D3(BJ)": 0.68, "rev-vdW-DF2": 0.67, "RPBE": 0.22, "ωB97M-V": 0.73}, "agreement": "The slab's 4 methods with dispersion agree on the sign, and span 0.11 eV, or 14% of r²SCAN+rVV10's value. RPBE, without dispersion, has the same sign as r²SCAN+rVV10.", "zero_point_term_to_add_eV": {"r²SCAN+rVV10": -0.11}}], "rate_constants": {"about": "log₁₀ of rates in s⁻¹ over one saddle at one site, by harmonic transition-state theory. Each takes its method's energies, and r²SCAN+rVV10's quantum vibrations of the atoms that the zero-point terms cover, with those under 50 cm⁻¹ raised to that. The spread is that of the methods with dispersion. It isn't the whole error, since tunnelling, other paths, anharmonic motion and the other atoms' entropy are left out. None is given where a barrier is too low for the theory, or from a molecule that the method binds by under 3kT. They haven't been checked against measurements, and aren't rates of growth or etching.", "tables": [{"of": "From the adsorbed complex over saddle 2. The molecule can desorb instead, so this doesn't rank gases by how readily they react.", "rates": [{"celsius": 25, "log10_per_second": {"r²SCAN+rVV10": -0.6, "CCSD(T) on a cluster": -4.2, "HSE06-D3(BJ)": -2.7, "rev-vdW-DF2": -1.8, "RPBE": -5.9, "ωB97M-V": -2.4}, "spread_in_decades": 3.6}, {"celsius": 250, "log10_per_second": {"r²SCAN+rVV10": 4.5, "CCSD(T) on a cluster": 2.4, "HSE06-D3(BJ)": 3.3, "rev-vdW-DF2": 3.8, "RPBE": 1.4, "ωB97M-V": 3.5}, "spread_in_decades": 2.1}, {"celsius": 600, "log10_per_second": {"r²SCAN+rVV10": 7.2, "CCSD(T) on a cluster": 6.0, "HSE06-D3(BJ)": 6.5, "rev-vdW-DF2": 6.8, "RPBE": 5.4, "ωB97M-V": 6.6}, "spread_in_decades": 1.2}]}, {"of": "Backwards from the path's end over saddle 2. The molecule can desorb instead, so this doesn't rank gases by how readily they react.", "rates": [{"celsius": 25, "log10_per_second": {"r²SCAN+rVV10": -0.9, "CCSD(T) on a cluster": -5.2, "HSE06-D3(BJ)": -2.5, "rev-vdW-DF2": -1.8, "RPBE": -9.2, "ωB97M-V": -3.4}, "spread_in_decades": 4.3}, {"celsius": 250, "log10_per_second": {"r²SCAN+rVV10": 4.0, "CCSD(T) on a cluster": 1.6, "HSE06-D3(BJ)": 3.1, "rev-vdW-DF2": 3.5, "RPBE": null, "ωB97M-V": 2.6}, "spread_in_decades": 2.4}, {"celsius": 600, "log10_per_second": {"r²SCAN+rVV10": 6.6, "CCSD(T) on a cluster": 5.1, "HSE06-D3(BJ)": 6.0, "rev-vdW-DF2": 6.3, "RPBE": null, "ωB97M-V": 5.7}, "spread_in_decades": 1.5}]}]}, "notes": ["Where two minima follow each other on the path, the saddle between them wasn't located. They can differ in conformation or in bonding.", "A separate search over sites and conformers found no product of this equation alone that lies more than 0.05 eV below this path's."], "states": {"about": "All of these are r²SCAN+rVV10's, unless a key names another method. An atom's number is its place in the cell, and a bonded neighbour is any atom within about 1.3 times the sum of the covalent radii, which at a saddle can be a mere contact. Energies count from the surface before the step, with any arriving gas far away. An imaginary wavenumber is from DFT's curvature along a direction that the optimiser's model gave, so its size is a lower limit. Stiff vibrations are the harmonic ones above 1300 cm⁻¹, of the atoms around the reacting bonds alone. A slab's gap and edges are those of the whole thin slab at its k-points, surface states and underside included, so they aren't the material's own. Where a molecule has no bound empty level, its LUMO is a state of its box. The dipole is the whole cell's, and is positive where its positive end is on top.", "in_order": [{"state": "the surface before the step", "is": "a minimum", "lengths_Å": {"Si79–O70": 1.61}, "bonded_neighbours_Å": {"O70": "Si79 1.61, Si72 1.64", "Si79": "F101 1.57, F100 1.57, O80 1.61, O70 1.61"}, "bader_charges_e": {"O70": -1.69, "Si79": 3.38}, "gap_eV": {"r²SCAN+rVV10": 6.26, "HSE06-D3(BJ)": 7.39}, "band_edges_from_the_vacuum_eV": {"r²SCAN+rVV10": {"highest_filled": -8.37, "lowest_empty": -2.11}, "HSE06-D3(BJ)": {"highest_filled": -9.3, "lowest_empty": -1.92}}, "dipole_e_Å": -0.67, "angles_deg": {"Si79–O70–Si72": 143}}, {"state": "the first arriving gas", "is": "a molecule of HF", "lengths_Å": {"F103–H104": 0.92}, "stiff_vibrations_per_cm": [4095], "bonded_neighbours_Å": {"F103": "H104 0.92", "H104": "F103 0.92"}, "bader_charges_e": {"F103": -0.72, "H104": 0.72}, "homo_lumo_gap_eV": {"r²SCAN+rVV10": 9.73, "HSE06-D3(BJ)": 10.74}}, {"state": "the second arriving gas", "is": "a molecule of H₂O", "lengths_Å": {"O105–H106": 0.96}, "stiff_vibrations_per_cm": [1643, 3811, 3912], "bonded_neighbours_Å": {"O105": "H106 0.96, H107 0.96", "H106": "O105 0.96"}, "bader_charges_e": {"O105": -1.14, "H106": 0.57}, "homo_lumo_gap_eV": {"r²SCAN+rVV10": 7.22, "HSE06-D3(BJ)": 7.97}}, {"state": "the adsorbed complex", "is": "a minimum off the path, the lowest that was found with the gas whole, which may lie at another site", "energy_eV": -1.41, "lengths_Å": {"O105–H104": 1.41, "F103–H104": 1.01, "O105–H106": 0.96, "F103–H99": 1.79, "H107–O90": 1.82}, "stiff_vibrations_per_cm": [1682, 2468, 3503, 3816], "bonded_neighbours_Å": {"O90": "H91 0.97, Si69 1.63", "H99": "O98 0.98", "F103": "H104 1.01", "H104": "F103 1.01", "O105": "H106 0.96, H107 0.98", "H106": "O105 0.96", "H107": "O105 0.98"}, "bader_charges_e": {"O90": -1.45, "H99": 0.66, "F103": -0.78, "H104": 0.73, "O105": -1.21, "H106": 0.62, "H107": 0.64, "sum over the atoms from the gas": 0.0}, "gap_eV": {"r²SCAN+rVV10": 6.17, "HSE06-D3(BJ)": 7.33}, "dipole_e_Å": -0.82}, {"state": "the path's start", "is": "a minimum", "energy_eV": -1.12, "lengths_Å": {"Si79–F103": 3.0, "O105–H104": 1.48, "O70–H106": 2.95, "F103–H104": 0.99, "O105–H106": 0.97, "Si79–O70": 1.62}}, {"state": "saddle 1", "is": "a saddle", "energy_eV": -0.99, "lengths_Å": {"Si79–F103": 2.17, "O105–H104": 1.36, "O70–H106": 2.82, "F103–H104": 1.04, "O105–H106": 0.98, "Si79–O70": 1.64}, "angles_deg": {"H104–F103–Si79": 106, "O70–Si79–F103": 80, "F103–H104–O105": 176, "H106–O105–H104": 111, "O105–H106–O70": 101, "Si79–O70–H106": 103}, "imaginary_wavenumber_per_cm": 93, "stiff_vibrations_per_cm": [1441, 1634, 2110, 3519, 3611], "bonded_neighbours_Å": {"O70": "Si72 1.62, Si79 1.64", "Si79": "F100 1.58, F101 1.62, F103 2.17, O80 1.62, O70 1.64", "F103": "H104 1.04, Si79 2.17", "H104": "F103 1.04", "O105": "H107 0.97, H106 0.98", "H106": "O105 0.98"}, "bader_charges_e": {"O70": -1.68, "Si79": 3.37, "F103": -0.79, "H104": 0.71, "O105": -1.22, "H106": 0.64}, "gap_eV": {"r²SCAN+rVV10": 6.39, "HSE06-D3(BJ)": 7.53}, "dipole_e_Å": -0.52}, {"state": "intermediate 1", "is": "a minimum", "energy_eV": -1.08, "lengths_Å": {"Si79–F103": 1.78, "O105–H104": 1.07, "O70–H106": 2.66, "F103–H104": 1.34, "O105–H106": 1.0, "Si79–O70": 1.68}}, {"state": "intermediate 2", "is": "a minimum", "energy_eV": -1.08, "lengths_Å": {"Si79–F103": 1.76, "O105–H104": 1.06, "O70–H106": 2.67, "F103–H104": 1.36, "O105–H106": 1.0, "Si79–O70": 1.68}}, {"state": "saddle 2", "is": "a saddle", "energy_eV": -0.64, "lengths_Å": {"Si79–F103": 1.66, "O105–H104": 0.97, "O70–H106": 1.22, "F103–H104": 2.06, "O105–H106": 1.21, "Si79–O70": 1.8}, "angles_deg": {"H104–F103–Si79": 121, "O70–Si79–F103": 85, "F103–H104–O105": 112, "H106–O105–H104": 99, "O105–H106–O70": 172, "Si79–O70–H106": 109}, "imaginary_wavenumber_per_cm": 236, "stiff_vibrations_per_cm": [1443, 1638, 1720, 2976, 3717], "bonded_neighbours_Å": {"O70": "H106 1.22, Si72 1.67, Si79 1.80", "Si79": "F100 1.59, F103 1.66, F101 1.68, O80 1.65, O70 1.80", "F103": "Si79 1.66", "H104": "O105 0.97", "O105": "H104 0.97, H107 1.01, H106 1.21", "H106": "O105 1.21, O70 1.22"}, "bader_charges_e": {"O70": -1.59, "Si79": 3.38, "F103": -0.87, "H104": 0.64, "O105": -1.21, "H106": 0.65}, "gap_eV": {"r²SCAN+rVV10": 6.2, "HSE06-D3(BJ)": 7.36}, "dipole_e_Å": -0.7}, {"state": "intermediate 3", "is": "a minimum", "energy_eV": -0.69, "lengths_Å": {"Si79–F103": 1.64, "O105–H104": 0.96, "O70–H106": 1.04, "F103–H104": 2.4, "O105–H106": 1.51, "Si79–O70": 1.86}}, {"state": "saddle 3", "is": "a saddle", "energy_eV": -0.65, "lengths_Å": {"Si79–F103": 1.63, "O105–H104": 0.96, "O70–H106": 1.02, "F103–H104": 2.28, "O105–H106": 1.6, "Si79–O70": 1.98}, "angles_deg": {"H104–F103–Si79": 134, "O70–Si79–F103": 80, "F103–H104–O105": 110, "H106–O105–H104": 99, "O105–H106–O70": 161, "Si79–O70–H106": 106}, "imaginary_wavenumber_per_cm": 68, "stiff_vibrations_per_cm": [1394, 1654, 2808, 3341, 3806], "bonded_neighbours_Å": {"O70": "H106 1.02, Si72 1.70, Si79 1.98", "Si79": "F100 1.59, F103 1.63, F101 1.64, O80 1.63, O70 1.98", "F103": "Si79 1.63", "H104": "O105 0.96", "O105": "H104 0.96, H107 0.99", "H106": "O70 1.02"}, "bader_charges_e": {"O70": -1.53, "Si79": 3.38, "F103": -0.87, "H104": 0.61, "O105": -1.23, "H106": 0.66}, "gap_eV": {"r²SCAN+rVV10": 6.29, "HSE06-D3(BJ)": 7.44}, "dipole_e_Å": -0.69}, {"state": "the path's end", "is": "a minimum", "energy_eV": -1.42, "lengths_Å": {"Si79–F103": 1.57, "O105–H104": 0.96, "O70–H106": 0.98, "F103–H104": 2.48, "O105–H106": 1.81, "Si79–O70": 3.23}, "stiff_vibrations_per_cm": [1643, 3452, 3523, 3853], "bonded_neighbours_Å": {"O70": "H106 0.98, Si72 1.63", "Si79": "F101 1.56, F100 1.57, F103 1.57, O80 1.59", "F103": "Si79 1.57", "H104": "O105 0.96", "O105": "H104 0.96, H107 0.98", "H106": "O70 0.98"}, "bader_charges_e": {"O70": -1.49, "Si79": 3.39, "F103": -0.86, "H104": 0.6, "O105": -1.22, "H106": 0.64}, "gap_eV": {"r²SCAN+rVV10": 6.25, "HSE06-D3(BJ)": 7.39}, "dipole_e_Å": -0.46}, {"state": "the surface after the step", "is": "a minimum", "lengths_Å": {"Si79–F103": 1.58, "O70–H106": 0.96, "Si79–O70": 4.0}, "stiff_vibrations_per_cm": [3799], "bonded_neighbours_Å": {"O70": "H106 0.96, Si72 1.64", "Si79": "F100 1.56, F101 1.56, F103 1.58, O80 1.59", "F103": "Si79 1.58", "H106": "O70 0.96"}, "bader_charges_e": {"O70": -1.46, "Si79": 3.39, "F103": -0.86, "H106": 0.63}, "gap_eV": {"r²SCAN+rVV10": 6.15, "HSE06-D3(BJ)": 7.27}, "band_edges_from_the_vacuum_eV": {"r²SCAN+rVV10": {"highest_filled": -8.16, "lowest_empty": -2.01}, "HSE06-D3(BJ)": {"highest_filled": -9.1, "lowest_empty": -1.82}}, "dipole_e_Å": -0.57}, {"state": "the leaving gas", "is": "a molecule of H₂O", "lengths_Å": {"O105–H104": 0.96}, "stiff_vibrations_per_cm": [1642, 3810, 3913], "bonded_neighbours_Å": {"H104": "O105 0.96", "O105": "H104 0.96, H107 0.96"}, "bader_charges_e": {"H104": 0.57, "O105": -1.14}, "homo_lumo_gap_eV": {"r²SCAN+rVV10": 7.22, "HSE06-D3(BJ)": 7.97}}]}, "structures": {"about": "Positions in Å of the reacting groups and the atoms that hold them, with the vacuum along +z. The minima and saddles are r²SCAN+rVV10's. The slab is periodic in its plane, so two bonded atoms may be printed a cell apart.", "the path's start": "O70 9.85 6.93 14.99; Si72 8.81 5.74 14.58; Si79 10.93 7.13 16.18; O80 12.06 8.23 15.85; F100 10.22 7.48 17.53; F101 11.64 5.74 16.41; F103 9.30 9.64 16.01; H104 8.61 9.06 16.42; O105 7.39 8.32 16.82; H106 7.40 7.38 16.56; H107 6.77 8.76 16.23", "saddle 1": "O70 9.72 6.94 14.95; Si72 8.73 5.71 14.55; Si79 10.88 7.12 16.10; O80 12.09 8.17 15.84; F100 10.43 6.94 17.60; F101 11.65 5.71 15.90; F103 9.76 8.96 16.40; H104 8.78 8.68 16.57; O105 7.48 8.32 16.69; H106 7.34 7.40 16.39; H107 7.04 8.91 16.06", "saddle 2": "O70 9.35 7.01 15.24; Si72 8.61 5.66 14.58; Si79 10.80 7.27 16.28; O80 12.11 8.18 15.85; F100 10.76 6.55 17.70; F101 11.43 5.89 15.55; F103 9.99 8.60 16.84; H104 7.93 8.60 16.96; O105 7.51 8.32 16.13; H106 8.45 7.73 15.64; H107 7.30 9.16 15.63", "saddle 3": "O70 9.54 6.95 15.21; Si72 8.66 5.65 14.57; Si79 11.08 7.08 16.45; O80 12.16 8.16 15.88; F100 11.51 6.42 17.83; F101 11.53 5.74 15.61; F103 10.04 8.11 17.17; H104 7.79 8.44 17.03; O105 7.48 8.19 16.15; H106 8.84 7.60 15.56; H107 7.21 9.03 15.71", "the path's end": "O70 9.56 7.18 14.82; Si72 8.74 5.80 14.51; Si79 11.76 7.33 17.17; O80 12.37 8.31 16.08; F100 12.65 7.35 18.46; F101 11.66 5.85 16.68; F103 10.33 7.82 17.61; H104 7.99 8.57 17.30; O105 7.66 8.28 16.45; H106 9.06 7.76 15.43; H107 7.30 9.08 16.00"}, "run_times": ["r²SCAN+rVV10 relaxation, with the learned potential PET-MAD choosing the steps, 18 runs (100 to 107 atoms): 38 to 381 s each on 16 vCPUs (AMD EPYC, AMD EPYC 9755, Intel Xeon, Intel Xeon 6975P-C).", "r²SCAN+rVV10 single point, with a search for lower electronic states, 26 runs (100 to 107 atoms): 35 to 250 s each on 16 vCPUs (AMD EPYC, Intel Xeon).", "search for the lowest product with the learned potential PET-MAD and D3(BJ), 3 runs (102 to 107 atoms): 473 to 661 s each on 16 vCPUs (AMD EPYC, Intel Xeon).", "r²SCAN+rVV10 relaxation of a molecule in the DFT code, with the learned potential PET-MAD choosing the steps, 3 runs (2 to 3 atoms): 11 to 46 s each on 8 vCPUs (AMD EPYC, Intel Xeon).", "r²SCAN+rVV10 single point of a molecule in the DFT code, with a search for lower electronic states, 3 runs (2 to 3 atoms): 12 to 26 s each on 8 vCPUs (AMD EPYC, Intel Xeon).", "relaxations with the learned potential PET-MAD and D3(BJ) (102 atoms): 401 s on 8 vCPUs (AMD EPYC).", "search for the step's paths with the learned potential PET-MAD and D3(BJ) (107 atoms): 6,310 s on 16 vCPUs (AMD EPYC).", "starts for a second search with the learned potential PET-MAD and D3(BJ) (107 atoms): 365 s on 8 vCPUs (Intel Xeon).", "searches for saddles and their ends with a learned potential, and not DFT (107 atoms): 52 s on one shared H100.", "single points on a second search's paths with the learned potential PET-MAD and D3(BJ) (107 atoms): 132 s on 4 vCPUs (AMD EPYC).", "r²SCAN+rVV10 search for saddles and their ends in the DFT code, with the learned potential PET-MAD choosing the steps (107 atoms): 2,005 s on 16 vCPUs (AMD EPYC).", "first guesses at the step's saddles with the learned potential PET-MAD and D3(BJ) (104 atoms): 410 s on 16 vCPUs (Intel Xeon).", "relaxations with a learned potential, and not DFT (104 atoms): 60 s on one shared H100.", "checks of the proposed structures with the learned potential PET-MAD and D3(BJ) (104 atoms): 34 s on 8 vCPUs (AMD EPYC).", "rev-vdW-DF2 single point of a molecule in the DFT code, with a search for lower electronic states, 3 runs (2 to 3 atoms): 9 to 16 s each on 8 vCPUs (AMD EPYC, Intel Xeon).", "RPBE single point of a molecule in the DFT code, with a search for lower electronic states, 3 runs (2 to 3 atoms): 6 to 8 s each on 8 vCPUs (AMD EPYC, Intel Xeon).", "HSE06-D3(BJ) single point of a molecule in the DFT code, with a search for lower electronic states, 3 runs (2 to 3 atoms): 12 to 13 s each on 8 vCPUs (AMD EPYC, Intel Xeon).", "ωB97M-V single point of a molecule in the DFT code, with a search for lower electronic states, 3 runs (2 to 3 atoms): 30 to 129 s each on 8 vCPUs (AMD EPYC, Intel Xeon).", "rev-vdW-DF2 single point, with a search for lower electronic states (102 atoms): 72 s on 16 vCPUs (Intel Xeon).", "RPBE single point, with a search for lower electronic states (102 atoms): 20 s on 16 vCPUs (AMD EPYC).", "HSE06-D3(BJ) single point, with a search for lower electronic states (102 atoms): 224 s on 16 vCPUs (AMD EPYC).", "ωB97M-V single point, with a search for lower electronic states (102 atoms): 347 s on 16 vCPUs (AMD EPYC).", "rev-vdW-DF2 single points on 6 structures in the DFT code, with a search for lower electronic states (107 atoms): 215 s on 16 vCPUs (AMD EPYC).", "RPBE single points on 6 structures in the DFT code, with a search for lower electronic states (107 atoms): 194 s on 16 vCPUs (Intel Xeon).", "HSE06-D3(BJ) single points on 6 structures in the DFT code, with a search for lower electronic states (107 atoms): 1,129 s on 16 vCPUs (Intel Xeon).", "ωB97M-V single points on 6 structures in the DFT code, with a search for lower electronic states (107 atoms): 6,313 s on 16 vCPUs (Intel Xeon).", "r²SCAN+rVV10 force constants by finite differences in the DFT code, 7 runs (102 to 107 atoms): 564 to 1,839 s each on 16 vCPUs (AMD EPYC, Intel Xeon).", "r²SCAN+rVV10 force constants by finite differences in the DFT code, 3 runs (2 to 3 atoms): 25 to 46 s each on 8 vCPUs (AMD EPYC, Intel Xeon).", "search for adsorbed complexes with the learned potential PET-MAD and D3(BJ), 2 runs (107 atoms): 653 to 1,050 s each on 16 vCPUs (AMD EPYC).", "single points of a molecule or a capped cluster in HSE06-D3(BJ), ωB97M-V, r²SCAN+rVV10, in a triple-zeta basis, in the DFT code, 10 runs (2 to 15 atoms): 3 to 12 s each on 8 vCPUs (AMD EPYC, Intel Xeon).", "CCSD(T) of a molecule or a capped cluster in a triple-zeta basis, with MP2 in a quadruple-zeta one, in the DFT code, 7 runs (10 to 15 atoms): 16 to 76 s each on 16 vCPUs (AMD EPYC, AMD EPYC 9755, Intel Xeon).", "CCSD(T) of a molecule or a capped cluster in a triple-zeta basis, with MP2 in a quadruple-zeta one, in the DFT code, 3 runs (2 to 3 atoms): 4 to 5 s each on 8 vCPUs (AMD EPYC, Intel Xeon)."]}